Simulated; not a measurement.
{"formula": "HfB12", "space_group": "Fm-3m", "property": "surface energy and work function", "of": {"face": "(1 0 0)", "terminations": ["4 B, with 4 B at 1.18 Å beneath it as cut", "HfB4, with 4 B at 1.25 Å beneath it as cut"]}, "method": {"name": "r²SCAN on a slab", "program": "dft", "known_error": "In our r²SCAN tests, work functions were 0.2 eV too low on average and up to 0.7 (37 faces of 16 crystals), and five elements' mean surface energies within 21% of measurement; compounds' are untested."}, "notes": ["The surface stress is rough: in our test on one face of a metal, it went from 0.8 to 1.9 N/m with the mesh and the thickness.", "The cut breaks 29.4 B–B (1.77 Å) and 29.4 Hf–B (2.74 Å) bonds per nm², for the two new faces together.", "The slab's two sides differ, so its energy and stress are their means, and any pair of numbers is in the order of the terminations.", "The slab is bare and stoichiometric. A learned potential (PET-OMat) chose its cut and starting positions, from which r²SCAN relaxed it, with its middle held. A reconstruction may have been missed, and no other thickness was tried.", "The values leave out spin–orbit coupling."], "values": {"mean_surface_energy_J_per_m2": 2.59, "work_function_eV": [4.78, 3.95], "mean_tensile_surface_stress_averaged_over_directions_N_per_m": 2.2, "outer_atoms_move_out_from_slab_middle_A": [{"B": -0.18}, {"Hf": -0.34, "B": {"least": -0.16, "greatest": 0.07}}]}, "structure": {"cell": {"a": 7.373}, "sites": [["Hf", "4a", 0, 0, 0], ["B", "48i", 0.5, 0.1698, 0.1698]], "relaxed_in": "r²SCAN", "starting_structure": "a calculated one from the Materials Project", "slab": {"atoms": 78, "thickness_A": 11.1, "surface_cell": {"a": 7.37, "b": 7.37, "gamma": 90.0}}}, "ground_state": {"method": "r²SCAN", "program": "dft", "energy_above_hull_meV_per_atom": 52, "magnetic_order": "none"}, "notes_on_the_results": {"notes": ["Relaxing forms new B–B bonds of 1.67 Å in place of severed ones, and doubles the face's cell."]}, "run_times": {"this_property": ["The learned potential PET-OMat, first guess at the structure, which DFT may not use (13 atoms): 9 s on 4 vCPUs (AMD EPYC).", "The learned potential PET-OMat, screening and relaxations of candidate slabs, 3 runs (at most 112 atoms): from 81 s (1 face) to 3.7 min (7 faces) on 16 vCPUs, summing to 7.3 min.", "r²SCAN relaxation in a fixed cell, 4 runs (cell with vacuum): from 29 s (39 atoms, 49 k-points, 5 steps) to 12 min (52 atoms, 35 k-points, 20 steps) on 16 vCPUs (AMD EPYC), summing to 24 min.", "r²SCAN single point, 6 runs: from 13 s (39 atoms, 121 k-points, cell with vacuum) to 93 s (104 atoms, 44 k-points, cell with vacuum) on 16 vCPUs (AMD EPYC), summing to 5.8 min.", "r²SCAN single point, 2 runs (13 atoms): 24 s (1,936 k-points) and 51 s (2,200 k-points) on 4 vCPUs (AMD EPYC).", "Together these used 10 vCPU-hours.", "These runs were for 4 cuts of its faces together."]}}